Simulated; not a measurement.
{"material": "amorphous Zn₅₄In₂₂Sn₁₉Ga₅ oxide", "nominal_atomic_percent": {"Ga": 2.15, "In": 9.46, "O": 56.99, "Sn": 8.17, "Zn": 23.23}, "how_its_cells_were_made": "The learned potential PET-MAD-S 1.6 cooled 6 melts of about 100 atoms (starting temperature 3200 to 4000 K) at 71 to 220 K/ps, with its pressure corrected to DFT's, to 45% of their starting temperature, and then to 300 K in a few ps. VASP, in r²SCAN+rVV10 without spin, then relaxed each glass's atoms and volume at 0 K. Springs kept the hot anions from pairing. So fast a quench leaves more disorder than a real glass has, and the composition may really crystallise or unmix.", "cell": "Number 5 of 6. One cell's values scatter about the glass's.", "atoms_in_the_cell": {"Ga": 3, "In": 9, "O": 57, "Sn": 8, "Zn": 23}, "structure": {"method": "A learned potential's quench, last relaxed in r²SCAN+rVV10 by our DFT code.", "cubic_cell_side_angstrom": 10.716, "positions_angstrom": {"Ga": [[2.6, 7.74, 5.87], [1.87, 8.45, 2.9], [7.33, 3.67, 6.12]], "In": [[5.62, 0.58, 9.1], [4.32, 10.58, 3.23], [6.21, 5.62, 0.78], [8.28, 3.06, 0.9], [10.31, 7.82, 7.9], [5.13, 8.37, 1.02], [1.84, 2.5, 3.13], [2.87, 2.34, 8.14], [0.66, 2.48, 10.54]], "O": [[4.58, 9.45, 9.91], [8.1, 3.08, 7.7], [10.62, 4.02, 6.86], [7.18, 10.12, 9.87], [3.2, 9.22, 1.86], [4.55, 4.31, 0.54], [4.94, 6.64, 2.32], [5.96, 0.2, 7.09], [1.91, 5.88, 0.94], [7.56, 4.55, 10.22], [8.79, 9.94, 1.49], [1.13, 0.34, 10.65], [6.24, 5.05, 7.13], [7.83, 1.78, 2.57], [2.05, 8.52, 9.62], [1.96, 3.87, 9.32], [10.18, 4.1, 0.87], [2.71, 4.03, 6.52], [9.96, 6.77, 0.6], [0.35, 8.87, 2.08], [0.23, 6.11, 8.96], [3.21, 0.96, 6.64], [1.5, 6.67, 3.43], [5.94, 2.96, 5.16], [3.67, 1.19, 9.9], [8.93, 0.45, 7.49], [9.01, 10.12, 4.33], [6.27, 1.88, 0.12], [3.26, 4.0, 3.42], [8.32, 6.89, 8.44], [5.03, 2.69, 8.14], [3.18, 6.04, 8.22], [0.6, 9.68, 7.06], [4.78, 1.8, 2.56], [3.72, 6.39, 5.33], [7.07, 7.53, 0.38], [2.51, 0.68, 3.94], [9.38, 1.77, 10.38], [0.04, 1.51, 2.49], [5.92, 9.87, 2.15], [1.06, 6.69, 6.37], [1.62, 8.89, 4.74], [9.47, 6.71, 3.31], [0.75, 1.69, 8.34], [5.87, 7.9, 7.65], [4.43, 9.1, 4.67], [0.2, 1.3, 5.43], [3.32, 8.83, 7.13], [8.31, 5.18, 5.5], [6.77, 7.16, 4.78], [0.49, 4.25, 3.64], [9.17, 7.9, 6.12], [2.33, 2.62, 1.11], [7.15, 4.49, 2.38], [9.88, 9.13, 9.48], [4.54, 6.77, 10.34], [8.82, 2.63, 5.2]], "Sn": [[4.31, 2.35, 0.71], [9.87, 2.15, 7.12], [9.35, 1.27, 3.84], [0.17, 5.63, 2.08], [1.74, 0.02, 5.7], [7.37, 6.73, 6.64], [3.85, 7.89, 8.81], [1.39, 5.07, 7.71]], "Zn": [[3.16, 5.24, 10.17], [8.88, 8.38, 0.36], [6.57, 3.68, 8.79], [7.02, 8.28, 9.22], [3.44, 5.38, 2.14], [0.97, 7.33, 10.58], [9.98, 4.32, 5.05], [5.01, 7.33, 4.12], [4.37, 5.09, 6.78], [9.26, 9.87, 6.2], [8.85, 0.2, 9.41], [10.63, 10.61, 1.31], [6.25, 2.88, 3.27], [9.28, 8.74, 2.99], [5.1, 1.71, 6.31], [7.69, 5.85, 3.67], [2.36, 5.04, 4.7], [0.74, 10.34, 8.89], [7.15, 0.25, 1.2], [2.81, 10.12, 0.01], [10.59, 7.18, 4.85], [9.18, 5.61, 9.86], [5.16, 9.37, 6.41]]}}, "density": {"method": "The volume that VASP's r²SCAN+rVV10 gave after the learned potential's quench.", "known_error": "It was 4% from the measured density (root mean square) in 45 oxide glasses and dense films.", "g_per_cm3": 6.22}, "thermal_conductivity": {"method": "Calculated by the harmonic theory of Allen and Feldman, in r²SCAN+rVV10 without spin, by our plane-wave PAW DFT code. That relaxed the cell's atoms again at its volume, to 0.003 eV/Å, and found its force constants by perturbation theory, at 500 eV and Γ. They were interpolated to 4×4×4 wavevectors, with the long-ranged forces of the Born charges. A mode's diffusivity sums its couplings to the others by the heat flux, and we gave that sum's delta function a Gaussian's standard deviation of 0.97 meV, which is four spacings of the lower half of the modes. The modes have Bose–Einstein statistics, and the structure is frozen at every temperature. Anharmonicity, the long free paths of sound waves, any electrons' heat and a film's interfaces are left out.", "known_error": "It usually reads low, and it failed its check on films. For about 55 bulk oxide glasses at room temperature, it gave a median 0.8 of the measured value, and 0.65 to 1.1 for eight in ten. About a quarter of those were measured as diffusivities, which we multiplied by our own heat capacities. For 19 oxide and nitride films the median was 0.8 too, but that range was 0.5 to 1.6, and it predicted the changes between one laboratory's films no better than assuming none. In–Zn and In–Ga–Zn oxides read 0.45 to 0.75, and no oxide of Hf or Zr could be checked. Other temperatures are nearly unchecked, and the cold values can be much lower still, as Si₃N₄'s was at 100 K.", "at_300_k_w_per_m_k": 0.816, "along_x_y_and_z_at_300_k_w_per_m_k": [0.793, 0.829, 0.824], "by_temperature_w_per_m_k": {"100 K": 0.468, "150 K": 0.609, "200 K": 0.705, "250 K": 0.77, "300 K": 0.816, "400 K": 0.87, "500 K": 0.899, "600 K": 0.916}}, "dielectric_response": {"method": "Perturbation theory in r²SCAN+rVV10 by our DFT code, on a shifted 2×2×2 mesh, with the ions' part from the harmonic modes at Γ. One soft mode can dominate that part in a cell.", "known_error": "These weren't themselves checked against measurements. In 356 oxide cells both constants were a median 2% above those of a method in VASP, whose static constant erred by about 25% against measured oxides. That one was 1.6 to 1.8 times too high for five of nine films with much La or Zr, and only 0.4 to 0.6 of the four highest measured constants, those of Nb₂O₅, SrTa₂O₆, LaLuO₃ and a bismuth borate.", "electronic_dielectric_constant": 4.35, "static_dielectric_constant": 14.8, "mean_born_charges_e": {"Ga": 2.89, "In": 3.25, "O": -2.09, "Sn": 3.97, "Zn": 2.15}}, "notes_on_the_results": {"remarks": ["1 of the 6 melts showed Bragg peaks at first, and ended amorphous only when cooled again, faster."]}, "run_times": ["r²SCAN+rVV10 relaxation, perturbation theory with a field and Allen–Feldman sums in our DFT code (100 atoms): 694 s on 16 vCPUs (AMD EPYC)."]}